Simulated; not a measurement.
{"step": "SiCl2CH3* → CH3* + SiCl2*", "face": "δ-Ni₂Si(100)", "about": "Part of a network of reactions for the thermal atomic layer deposition of Ni2Si on itself. The slab was cut from the crystal at rev-vdW-DF2's lattice (a = 5.016, b = 3.715, c = 7.040 Å), and is 6.9 Å thick, with its lowest 44% of atoms held and Ni outermost. In rev-vdW-DF2 it had the lowest surface energy, by only 1 to 3%, of 57 endings of 9 low-index faces that aren't polar, each in its smallest cell, at chemical potentials midway between those of the film's equilibria with its two neighbouring solids. In rev-vdW-DF2's tests of this slab with Cl, CO and an adatom, a finer k-mesh than the energies' moved an energy of adsorption by up to 0.007 eV (0.5%), a wider cell (where the site was the same) by 0.009 eV (0.7%), and more held layers by 0.07 eV (5.0%), where the percentages are of those energies' mean size. The film is taken to be this form of the crystal, though it may grow in another, or be amorphous.", "method": "Plane-wave PAW DFT in our DFT code. rev-vdW-DF2 made the structures and vibrations, from starts that learned potentials proposed, and r²SCAN+rVV10, optB88-vdW and RPBE are single points on those structures. optB88-vdW is close kin to rev-vdW-DF2, so their agreement shows little, and RPBE has no dispersion, so it binds large fragments too weakly. A star marks what is adsorbed. Each fragment is alone in its cell on a clean face, where a film that grows is crowded and rough. Energies are electronic, with no zero-point energy unless they say so. The slab is Ni48Si24, with its lowest 32 atoms held, in a cell of 1.05 nm² by 22.5 Å, with a dipole correction. Its k-mesh is 2×2 shifted for structures and 3×3 for energies, which are extrapolated from a Gaussian smearing of 0.2 eV. Each energy had a search for lower electronic states. rev-vdW-DF2's also tested for a magnet, and the other methods have spin only where it found one. Wavenumbers are with the slab held still, so by the reduced mass the stretch of a bond to one of its atoms is too low, by up to about half where that atom is much the lighter. Reactants and products are each at their lowest found, and apart, from runs that aren't among those timed here. Atoms count as bonded within 1.22 times the sum of their covalent radii plus 0.1 Å, and hollows of different stacking aren't told apart.", "search": "The learned potential PET-MAD began 18 scans and 40 guesses with the bonds half made, and refined the lowest, which it also tried at 24 other places. Another learned potential climbed from 32 copies of the lowest tops. DFT tried 2 of the lowest paths, and a lower one may exist. Moves between sites and conformers are taken to be faster than the step. One calculator jumped between all these structures, which is the likely cause of any warning on its trajectory's energy.", "known_errors": ["Against 15 barriers of small molecules on Ru, Rh, Ir and NiAl, derived from measurements (three are those of functionals that match molecular beams, one of them RPBE), the mean absolute error was 0.41 eV (46% of the mean size) in rev-vdW-DF2, 0.50 (55%) in r²SCAN+rVV10, 0.35 (39%) in optB88-vdW and 0.16 (18%) in RPBE. On average rev-vdW-DF2 put the 7 from the gas 0.56 eV (77%) too low, the 5 splittings on the surface 0.29 eV (31%) too low and the 3 recombinations 0.28 eV (22%) too high. In rev-vdW-DF2, 29 differences between them of over 0.2 eV (0.87 on average) were 58% off, and 86% had the right sign. So rev-vdW-DF2 missed our pass mark (0.2 eV and 25%, with differences under 50% off and 85% right in sign). RPBE met it. Trends between faces are barely tested. No measured case had a halogen, a precursor or a large ligand, or was on Mo or a silicide.", "A random 162 steps were searched again on PET-MAD alone, about three times as hard and from another seed. In rev-vdW-DF2 its top was over 0.1 eV lower (about 14% of a typical barrier) in 24, and that much higher in 11. Only 10 of the lower ones were converged saddles that lead to the products, and those were at most 0.5 eV lower.", "As a test of the program alone, VASP made r²SCAN+rVV10 single points on the same structures for 1099 steps of smaller fragments without spin. Its barriers differed from our DFT code's by a mean 0.004 eV (0.6% of their mean size), and by at most 0.03."], "outcome": "The top is a saddle that was converged on DFT's forces, with a negative curvature along its mode. DFT relaxations from its two sides gave the structures before and after it. Those could stop at 0.05 eV/Å, so either may be a shelf and no true minimum.", "top_above_the_reactants_eV": {"rev-vdW-DF2": 0.83, "r²SCAN+rVV10": 0.88, "optB88-vdW": 0.86, "RPBE": 0.84, "range": "0.05 eV, 6% of their mean size (0.05 eV without RPBE)"}, "reaction_energy_eV": {"rev-vdW-DF2": 0.51, "r²SCAN+rVV10": 0.52, "optB88-vdW": 0.53, "RPBE": 0.54, "range": "0.03 eV, 6% of their mean size (0.02 eV without RPBE)", "signs": "agree"}, "rates": {"about": "By transition-state theory, at kT/h over the highest in free energy of the top and the two sides, with no tunnelling, diffusion or count of equivalent paths. Where two fragments meet, a constant is per site, and is to be multiplied by both coverages. The adsorbate's atoms vibrate harmonically on a rigid slab, with imaginary modes and those under 50 cm⁻¹ raised to that, which understates the entropy of what is loosely bound.", "°C": [200, 300, 400], "forward": {"rev-vdW-DF2_zero_point_change_to_the_top_eV": -0.04, "rev-vdW-DF2_prefactor_over_the_top_at_300_°C_per_s": "2.7e+12", "log10_rate_constant_per_s": {"rev-vdW-DF2": [4.1, 5.5, 6.6], "r²SCAN+rVV10": [3.5, 5.1, 6.2], "optB88-vdW": [3.7, 5.2, 6.3], "RPBE": [3.9, 5.4, 6.5], "range": [0.6, 0.4, 0.4], "range_without_RPBE": [0.6, 0.4, 0.4]}}, "backward": {"rev-vdW-DF2_zero_point_change_to_the_top_eV": -0.01, "rev-vdW-DF2_prefactor_over_the_top_at_300_°C_per_s": "5.8e+12", "log10_rate_constant_per_s": {"rev-vdW-DF2": [9.4, 10.1, 10.5], "r²SCAN+rVV10": [9.1, 9.7, 10.2], "optB88-vdW": [9.3, 9.9, 10.4], "RPBE": [9.7, 10.3, 10.7], "range": [0.6, 0.6, 0.5], "range_without_RPBE": [0.3, 0.4, 0.3]}}}, "in_rev-vdW-DF2": {"apart": {"SiCl2CH3*": "Si to 3 Ni; Cl to 1 Ni (×2)", "CH3*": "C to 1 Ni and 1 Si; H to 1 Ni", "SiCl2*": "Si to 3 Ni; Cl to 1 Ni"}, "along_the_path": {"before": {"eV_against_the_top_on_the_structures_mesh": -0.52, "parting_C1–Si5_Å": 1.92, "bonded": "C to 1 Ni; Si to 3 Ni; Cl to 1 Ni"}, "top": {"eV_against_the_top_on_the_structures_mesh": 0.0, "parting_C1–Si5_Å": 2.9, "bonded": "C to 1 Ni; Si to 3 Ni; Cl to 1 Ni"}, "after": {"eV_against_the_top_on_the_structures_mesh": -0.11, "parting_C1–Si5_Å": 3.12, "bonded": "C to 2 Ni; H to 1 Ni; Si to 3 Ni and 1 Si; Cl to 1 Ni"}}, "at_the_top": {"bonds_to_the_slab_Å": {"C1–Ni(s)": [2.0], "Si5–Ni(s)": [2.18, 2.3, 2.46], "Cl6–Ni(s)": [2.32]}, "own_bonds_Å": {"C1–H2": 1.11, "C1–H3": 1.1, "C1–H4": 1.1, "Si5–Cl6": 2.22, "Si5–Cl7": 2.08}, "bader_charge_e": -0.08, "bader_charges_e": {"C1": -0.23, "H2": -0.02, "H3": 0.02, "H4": 0.01, "Si5": 1.48, "Cl6": -0.62, "Cl7": -0.73}, "work_function_eV": {"clean": 4.95, "with_it": 5.04}, "d_band_centre_of_the_bonded_atoms_when_clean_eV": -1.52, "largest_move_of_a_slab_atom_Å": 0.38, "wavenumbers_cm-1": "108i 52 71 99 130 141 161 174 219 252 382 421 513 633 728 1164 1354 1391 2798 2972 3037", "structure_Å": "C1 0.00 0.00 1.84; H2 0.72 0.83 1.68; H3 -0.96 0.44 2.16; H4 0.42 -0.60 2.66; Si5 0.15 -2.80 1.12; Cl6 2.04 -2.85 2.29; Cl7 -1.05 -3.91 2.41; Ni(s) -0.49 -0.96 0.15; Ni(s) 0.06 -2.95 -1.33; Ni(s) 2.07 -3.49 0.06"}}, "run_times": ["a search for a fragment's poses with the learned potential PET-MAD (79 atoms): 407 s on 16 vCPUs (AMD EPYC).", "a search for a step's saddles with the learned potential PET-MAD (79 atoms): 1,190 s on 16 vCPUs (AMD EPYC).", "rev-vdW-DF2 search for a saddle and its ends in our DFT code, with the learned potential PET-MAD choosing the steps (79 atoms): 495 s on 16 vCPUs (AMD EPYC).", "rev-vdW-DF2 relaxation of a slab in our DFT code (72 atoms): 23 s on 16 vCPUs (AMD EPYC).", "rev-vdW-DF2 single point on a slab in our DFT code, with a search for lower electronic states, 3 runs (72 to 79 atoms): 21 to 236 s each on 16 vCPUs (AMD EPYC).", "r²SCAN+rVV10 single point on a slab in our DFT code, with a search for lower electronic states, 2 runs (72 to 79 atoms): 89 to 217 s each on 16 vCPUs (AMD EPYC, Intel Xeon).", "optB88-vdW single point on a slab in our DFT code, with a search for lower electronic states, 2 runs (72 to 79 atoms): 32 to 99 s each on 16 vCPUs (AMD EPYC).", "RPBE single point on a slab in our DFT code, with a search for lower electronic states, 2 runs (72 to 79 atoms): 26 to 54 s each on 16 vCPUs (AMD EPYC).", "searches for saddles and their ends with a learned potential, and not DFT (79 atoms): 20 s on one shared H100.", "rev-vdW-DF2 force constants of an adsorbate by finite differences in our DFT code, 2 runs (79 atoms): 349 to 514 s each on 16 vCPUs (AMD EPYC, Intel Xeon)."]}